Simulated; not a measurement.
{"formula": "SrSb2F12", "space_group": "P-1", "property": "point defect", "of": {"defect": "interstitial H"}, "method": {"name": "DD-RSH-CAM supercell at one k-point, with the atoms held where r²SCAN+rVV10 left them after a search in PBEsol, and corrected for its size", "program": "Our DFT code for the hybrid's energies, with VASP 6.6.1 for the search and the defect's orbitals, our DFT code for the band gap and the permittivities, and pydefect 0.10.1 for the correction", "known_error": "Hydrogen's levels were 0.13 eV from measured ones on average in eight semiconductors, though in wide gaps it came out deep where a shallow state is also seen. Those checks against measurement, and any on this hybrid's levels in the notes, took its energies from VASP, and weren't repeated with our DFT code's, which are used here."}, "notes": ["Charges from +1 to −3 were calculated, in a supercell of 60 atoms whose images lie 9.6 Å apart. There, at one mean-value k-point, away from Γ, VASP relaxed 17 defect structures with PBEsol, and then, with r²SCAN+rVV10, the best at each charge that the defect held. A relaxation stops, often at its first step in the second functional, once it is predicted to gain under 4 meV more in the first or 8 meV in the second, and that gain is counted. One that runs out of steps may have up to 50 meV left. The size correction (after Kumagai and Oba) uses a static permittivity of 5.1 to 7.5 by axis.", "The study in r²SCAN has these doubts. A charge more negative than −1 would be unusual for this defect, and isn't counted. Its last electrons may be trapped on the host's atoms beside it. Whether a charge more negative than −1 is stable isn't known, since that turns on an energy that this method can't give. The hybrid ran only on its structures, so a level beside a charge of −3 isn't settled here either.", "Only its likeliest places were calculated, so a lower one may have been missed. Only the nearest neighbours are listed, so longer bonds may be left out.", "In our tests on seven alkali halides, DD-RSH-CAM's gap was within 0.45 eV of the measured one in five, and 0.8 and 1.3 eV too wide in the two fluorides. So this gap may be too wide, and levels may lie nearer one edge or both than is given.", "The remaining notes are on the crystal's structure and ground state.", "The gap of a halide in r²SCAN+rVV10 is typically 25 to 35% too narrow, by our tests."], "caution": "Some of these results are doubtful; see the notes after them.", "values": {"host_band_gap_eV": 11.55, "stable_charges": [1, -1], "further_charges_may_be_stable": true, "transition_levels": [{"charges": "+1/-1", "above_valence_band_eV": 8.19, "below_conduction_band_eV": 3.36}]}, "structure": {"cell": {"a": 4.785, "b": 4.815, "c": 8.762, "alpha": 100.92, "beta": 91.37, "gamma": 97.77}, "sites": [["Sr", "1a", 0, 0, 0], ["Sb", "2i", 0.4113, 0.3062, 0.7246], ["F", "2i", 0.1704, 0.9541, 0.717], ["F", "2i", 0.1295, 0.4531, 0.8615], ["F", "2i", 0.2404, 0.4049, 0.555], ["F", "2i", 0.3559, 0.3358, 0.2115], ["F", "2i", 0.3041, 0.8594, 0.3832], ["F", "2i", 0.4425, 0.7946, 0.0872]], "relaxed_in": "r²SCAN+rVV10", "starting_structure": "a guess, made by putting other elements into another crystal's structure, and relaxing or resizing it with learned potentials"}, "ground_state": {"method": "r²SCAN+rVV10", "program": "our DFT code", "energy_above_hull_meV_per_atom": 0, "magnetic_order": "none"}, "notes_on_the_results": {"notes": ["VASP then ran DD-RSH-CAM on six of the defect's structures and on the perfect cell, with the atoms held. Those are the states that were stable in r²SCAN or might become so, and the hybrid hasn't tested any other charge. The valence-band top is the perfect cell's highest level, moved by r²SCAN's step from its k-point to the true top, and the gap of 11.5 eV is DD-RSH-CAM's by our DFT code. These values leave out spin–orbit coupling, which hardly changes the ground state's gap. DD-RSH-CAM's share of exact exchange falls from 100% at short range to 45% at long range, which is the inverse of the crystal's electronic permittivity, and is half way between at 0.3 Å. Our DFT code then ran each of VASP's DD-RSH-CAM supercells again, with its own PAW files, starting from VASP's spins, and sought no other spin. The hybrid's energies and forces, the potentials for its size corrections and the perfect cell's levels are all our DFT code's. VASP's runs give only the shapes and heights of the defect's orbitals, which decide whether a state counts, and the atoms' shares of the spin.", "As the Fermi level rises through the gap, the defect's charge seems to go from +1 to −1, then −3. (+1/−1) lies 8.19 eV above the valence-band top and 3.36 eV below the conduction-band bottom. It takes more than one electron at once (negative U), and there the charge 0 lies 0.36 eV higher. (−1/−3) isn't settled, and came out 9.81 eV above the valence-band top and 1.74 eV below the conduction-band bottom. It takes more than one electron at once (negative U), and there the charge −2 lies 1.23 eV higher.", "Counting from the valence-band top, the study from r²SCAN+rVV10's energies, in HSE06's gap of 7.2 eV, has (+1/−1) at 5.15 eV; (−1/−3) at 6.49 eV. That puts (+1/−1) 2.09 eV and (−1/−3) 0.75 eV below HSE06's conduction-band bottom. Not all of that study's levels are settled.", "At a charge of +1, it has 2 F at 1.17 Å. At a charge of −1, it has 1 F at 0.95 Å, and 2 F atoms have moved 0.8 to 0.9 Å off their sites. At a charge of −3, it has 1 F at 0.97 Å, and 2 F atoms have moved 1.3 to 1.5 Å off their sites.", "At a charge of −3, DD-RSH-CAM leaves a force of 2.5 eV/Å, net of any in the perfect cell, on an atom, so that state might gain up to some tenths of an eV by relaxing.", "At a charge of −3 at least one starting structure didn't settle, or rearranged the whole cell, and is left out. In r²SCAN+rVV10 the lowest state at a charge of −1 came from the proton's own structure, and lies 0.45 eV below the best from the other starting structures.", "The remaining notes are on the crystal's structure and ground state.", "The crystal's relaxation moved far from the starting structure."]}, "run_times": {"this_property": ["Our DFT code, r²SCAN DFPT permittivity and Born charges with their ground state (15 atoms, 48 k-points, further k-points of its own for the field's response): 15 s on 16 vCPUs (AMD EPYC).", "Our DFT code, RPA@r²SCAN dielectric matrix at one q-point with its ground state (15 atoms, 4 k-points, 818 empty bands, 150 eV screening cutoff): 12 s on 16 vCPUs (AMD EPYC).", "Our DFT code, DD-RSH-CAM single point (15 atoms, 32 k-points): 45 s on 16 vCPUs (AMD EPYC).", "Our DFT code, DD-RSH-CAM's screened stand-in single point with band energies (15 atoms, 32 k-points, bands at 3 k-points): 62 s on 16 vCPUs (AMD EPYC).", "Our DFT code, r²SCAN single point (15 atoms, 48 k-points): 12 s on 4 vCPUs (AMD EPYC).", "Our DFT code, r²SCAN single point (15 atoms, 216 k-points): 10 s on 16 vCPUs (AMD EPYC).", "Our DFT code, r²SCAN single point with band energies (15 atoms, 48 k-points, bands at 175 k-points): 14 s on 16 vCPUs (AMD EPYC).", "Our DFT code, r²SCAN single point with band energies (15 atoms, 48 k-points, bands at 15 k-points): 13 s on 4 vCPUs (AMD EPYC).", "Our DFT code, HSE06 single point with band energies (15 atoms, 32 k-points, bands at 3 k-points): 63 s on 16 vCPUs (AMD EPYC).", "Our DFT code, r²SCAN single point with band energies (15 atoms, 96 k-points, bands at 4 k-points): 14 s on 4 vCPUs (AMD EPYC).", "Our DFT code, r²SCAN DFPT Γ-point phonons, permittivity and Born charges with their ground state (15 atoms, 48 k-points, further k-points of its own for the field's response): 33 s on 16 vCPUs (Intel Xeon).", "pydefect, finite-size charge corrections, 30 runs: 2 to 5 s each on 4 vCPUs, summing to 72 s.", "Our DFT code, DD-RSH-CAM single point of a supercell, 7 runs (1 k-point): from 1.9 min (61 atoms) to 11 min (61 atoms, spin-polarised) on 4 vCPUs (Intel Xeon), summing to 39 min.", "Its runs, timed or not, include those on the perfect crystal, and the semilocal search for the defect's structures."]}}